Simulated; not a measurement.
{"formula": "PdS2O6F2", "space_group": "P-3", "property": "one free layer's structure and bands, and the energy to peel it off the crystal", "method": {"name": "r²SCAN+rVV10, with HSE06 for the gap that is marked so", "program": "dft", "known_error": "Layers with moments or a Hubbard U are all but untested against measurement, and in our tests of r²SCAN+rVV10 on others its exfoliation energies lay within the wide scatter of measurements for three crystals and 35% under the one measurement for a fourth, the gaps of 11 monolayers were on average a fifth narrower than tunnelling spectra give on a substrate (which itself narrows them), and the ionisation energies of three dichalcogenides were within 0.15 eV of the usual values on a substrate, so that with the narrow gaps their affinities came out 0.4 to 0.6 eV too large, while wide-gap BN's ionisation energy was 1.5 eV too small. Those tests were all without HSE06."}, "notes": ["The layer's values leave out spin–orbit coupling.", "The free layer keeps the order of spins that it has within the crystal, and no other was tried.", "The shortest contact between the crystal's layers is F–F.", "The layer was relaxed with about 14 Å of vacuum between its images, keeping its symmetry, and wasn't tested for distortions or unstable vibrations. Its cell is converged to about 0.3% by its stress, with any steps made between relaxations in fixed cells.", "The space group and the ground state are the bulk crystal's, as are the sizes of the errors in the later notes, though their warnings about the method hold for the layer too.", "The remaining notes are on the crystal's structure and ground state.", "Without a U, the gap in r²SCAN+rVV10 of a compound with moments on an open d shell can be several times too narrow.", "r²SCAN+rVV10 can choose the wrong magnetic order, or give one to a crystal that really has none."], "caution": "Some of these results are doubtful; see the notes after them.", "values": {"exfoliation_energy_meV_per_Å2": 12.1, "exfoliation_energy_meV_per_atom": 24, "layer_band_gap_eV": 1.94, "layer_gap_is_direct": true, "layer_least_direct_gap_within_one_spin_eV": 2.59, "layer_valence_top_at": "M", "layer_conduction_bottom_at": "M", "layer_band_gap_hse06_eV": 3.51, "layer_ionisation_energy_eV": 7.3, "layer_electron_affinity_eV": 5.36, "layer_magnetic_order": "ferromagnetic", "layer_net_moment_μB_per_formula_unit": 2.0, "layer_thickness_between_outermost_nuclei_Å": 6.42, "layer_strain_when_freed_percent": -0.3, "layer_spacing_in_the_crystal_Å": 6.91, "shortest_contact_between_layers_Å": 2.92}, "structure": {"free_layer": {"layer_group_in_its_standard_setting": "p-3", "cell": {"a": 4.972, "b": 4.972, "gamma": 120.0}, "columns": ["element", "x", "y", "height_Å", "moment_within_its_sphere_μB"], "atoms": [["Pd", 0.0, 0.0, 0.0, 1.41], ["S", 0.3333, 0.6667, -1.651, 0.01], ["S", 0.6667, 0.3333, 1.651, 0.01], ["O", 0.0523, 0.3805, -1.311, 0.06], ["O", 0.3282, 0.9477, -1.311, 0.06], ["O", 0.6195, 0.6718, -1.311, 0.06], ["O", 0.3805, 0.3282, 1.311, 0.06], ["O", 0.6718, 0.0523, 1.311, 0.06], ["O", 0.9477, 0.6195, 1.311, 0.06], ["F", 0.3333, 0.6667, -3.208, 0.01], ["F", 0.6667, 0.3333, 3.208, 0.01]], "relaxed_in": "r²SCAN+rVV10"}, "bulk_crystal": {"cell": {"a": 4.985, "c": 6.909}, "sites": [["Pd", "1a", 0, 0, 0], ["S", "2d", "1/3", "2/3", 0.238], ["O", "6g", 0.0536, 0.3806, 0.189], ["F", "2d", "1/3", "2/3", 0.4635]], "relaxed_in": "r²SCAN+rVV10", "starting_structure": "a calculated one from the Alexandria database"}}, "ground_state": {"method": "r²SCAN+rVV10", "program": "dft", "energy_above_hull_meV_per_atom": 0, "magnetic_order": "ferromagnetic", "kind_of_order_is_decided_in_this_method": false}, "notes_on_the_results": {"notes": ["The edges of the layer's gap belong to opposite spins.", "Where the edges lie is less sure than the gap, since other valleys may come close.", "In HSE06, by the DFT code, at the same positions and without spin–orbit coupling, the layer's gap is 3.51 eV. The crystal's gap in HSE06 is 3.49 eV.", "The remaining notes are on the crystal's structure and ground state.", "The magnetic order is undecided, since the lowest states are too close to rank with confidence."]}, "run_times": {"this_property": ["r²SCAN+rVV10 single point, 5 runs (11 atoms, spin-polarised): from 8 s to 17 s (both of those: 100 k-points) on 4 vCPUs (AMD EPYC), summing to 61 s.", "r²SCAN+rVV10 single point (11 atoms, 100 k-points, spin-polarised): 8 s on 16 vCPUs (AMD EPYC).", "r²SCAN+rVV10 relaxation in a fixed cell, 3 runs (11 atoms, 25 k-points, spin-polarised, cell with vacuum): from 8 s (4 steps) to 10 s (6 steps) on 16 vCPUs (AMD EPYC), summing to 27 s.", "r²SCAN+rVV10 single point with band energies, 2 runs (11 atoms, 25 k-points, spin-polarised, cell with vacuum): 16 s (bands at 58 k-points) and 17 s (bands at 42 k-points) on 16 vCPUs (AMD EPYC).", "HSE06 single point with band energies, 2 runs (11 atoms, spin-polarised): 24 s (48 k-points, bands at 2 k-points) and 47 s (25 k-points, bands at 4 k-points, cell with vacuum) on 16 vCPUs (AMD EPYC).", "Together these used 41 vCPU-minutes."]}}